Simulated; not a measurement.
{"material": "amorphous Hf₆₄Lu₃₆ oxide", "nominal_atomic_percent": {"Hf": 22.7, "Lu": 12.77, "O": 64.54}, "how_its_cells_were_made": "The learned potential PET-MAD-S 1.6 cooled 6 melts of about 100 atoms (starting temperature 4300 to 4500 K) at 97 to 280 K/ps, with its pressure corrected to DFT's, to 45% of their starting temperature, and then to 300 K in a few ps. VASP, in r²SCAN+rVV10 without spin, then relaxed each glass's atoms and volume at 0 K. Springs kept the hot anions from pairing. So fast a quench leaves more disorder than a real glass has, and the composition may really crystallise or unmix.", "cell": "Number 5 of 6. One cell's values scatter about the glass's.", "atoms_in_the_cell": {"Hf": 23, "Lu": 14, "O": 67}, "structure": {"method": "A learned potential's quench, last relaxed in r²SCAN+rVV10 by our DFT code.", "cubic_cell_side_angstrom": 10.961, "positions_angstrom": {"Hf": [[10.33, 7.25, 1.88], [1.64, 1.02, 8.84], [0.6, 2.07, 3.22], [1.48, 6.64, 10.38], [10.56, 5.91, 5.18], [6.04, 10.22, 5.08], [1.28, 3.57, 0.49], [9.62, 5.13, 9.77], [4.1, 0.84, 2.62], [7.78, 4.61, 6.27], [7.24, 6.59, 0.68], [6.79, 9.9, 10.04], [10.28, 9.55, 4.76], [7.6, 7.16, 4.08], [4.6, 10.57, 7.89], [4.49, 7.28, 9.7], [10.17, 9.01, 10.17], [5.31, 2.39, 6.38], [2.06, 7.93, 4.42], [9.92, 1.25, 10.83], [8.67, 3.74, 1.51], [2.48, 0.62, 5.54], [6.38, 4.73, 9.15]], "Lu": [[2.84, 5.84, 2.11], [4.72, 8.8, 1.69], [2.4, 4.24, 4.99], [3.18, 3.92, 9.0], [9.37, 0.06, 7.82], [6.32, 1.94, 10.89], [7.79, 7.89, 7.38], [8.17, 10.48, 2.21], [10.79, 3.15, 7.11], [1.22, 10.3, 1.43], [5.67, 3.89, 3.37], [1.63, 8.82, 7.39], [8.68, 1.94, 4.59], [4.82, 6.16, 6.24]], "O": [[6.68, 6.01, 7.4], [3.37, 7.78, 2.99], [5.57, 5.81, 10.74], [9.48, 4.09, 5.36], [3.74, 1.4, 7.26], [6.84, 3.03, 5.0], [8.8, 8.13, 0.78], [8.27, 0.55, 9.79], [8.77, 8.85, 3.6], [2.17, 0.64, 3.34], [0.58, 10.83, 10.29], [0.19, 7.81, 5.68], [9.16, 4.47, 7.96], [9.85, 10.42, 0.93], [7.05, 4.82, 2.07], [4.29, 1.78, 4.58], [5.03, 10.21, 3.34], [4.14, 4.1, 6.3], [5.96, 8.24, 10.9], [6.52, 8.3, 5.49], [8.93, 9.61, 6.24], [2.83, 10.21, 8.66], [1.81, 3.6, 2.51], [5.22, 2.3, 1.83], [9.82, 3.1, 3.04], [2.33, 2.31, 10.34], [8.28, 1.74, 1.29], [1.32, 2.39, 5.12], [6.23, 0.48, 6.69], [8.73, 6.58, 5.93], [1.55, 9.78, 5.14], [1.35, 6.04, 3.94], [7.37, 0.34, 4.05], [9.15, 5.65, 0.84], [9.38, 1.62, 6.46], [10.8, 9.35, 8.31], [3.07, 7.38, 6.03], [6.51, 7.54, 2.44], [5.56, 0.39, 9.48], [1.1, 0.35, 6.98], [10.58, 1.68, 8.91], [10.18, 3.39, 0.11], [3.39, 10.51, 1.24], [5.57, 8.77, 8.43], [8.35, 9.1, 9.05], [4.46, 5.7, 8.45], [7.86, 6.29, 9.64], [0.58, 1.56, 1.28], [0.76, 4.79, 9.66], [3.98, 5.01, 3.68], [9.41, 6.3, 3.42], [0.7, 8.35, 0.46], [0.88, 4.95, 6.32], [2.52, 7.46, 8.88], [4.08, 10.14, 5.91], [5.09, 3.22, 9.65], [0.43, 8.66, 3.03], [6.64, 3.42, 7.51], [10.27, 0.44, 3.82], [7.66, 3.74, 10.49], [1.77, 2.83, 7.88], [6.51, 5.57, 4.8], [0.76, 5.89, 1.29], [6.49, 10.59, 0.94], [10.51, 7.0, 9.66], [2.8, 4.93, 0.05], [3.36, 7.43, 0.41]]}}, "density": {"method": "The volume that VASP's r²SCAN+rVV10 gave after the learned potential's quench.", "known_error": "It was 4% from the measured density (root mean square) in 45 oxide glasses and dense films.", "g_per_cm3": 9.62}, "thermal_conductivity": {"method": "Calculated by the harmonic theory of Allen and Feldman, in r²SCAN+rVV10 without spin, by our plane-wave PAW DFT code. That relaxed the cell's atoms again at its volume, to 0.003 eV/Å, and found its force constants by perturbation theory, at 500 eV and Γ. They were interpolated to 4×4×4 wavevectors, with the long-ranged forces of the Born charges. A mode's diffusivity sums its couplings to the others by the heat flux, and we gave that sum's delta function a Gaussian's standard deviation of 1.1 meV, which is four spacings of the lower half of the modes. The modes have Bose–Einstein statistics, and the structure is frozen at every temperature. Anharmonicity, the long free paths of sound waves, any electrons' heat and a film's interfaces are left out.", "known_error": "It usually reads low, and it failed its check on films. For about 55 bulk oxide glasses at room temperature, it gave a median 0.8 of the measured value, and 0.65 to 1.1 for eight in ten. About a quarter of those were measured as diffusivities, which we multiplied by our own heat capacities. For 19 oxide and nitride films the median was 0.8 too, but that range was 0.5 to 1.6, and it predicted the changes between one laboratory's films no better than assuming none. In–Zn and In–Ga–Zn oxides read 0.45 to 0.75, and no oxide of Hf or Zr could be checked. Other temperatures are nearly unchecked, and the cold values can be much lower still, as Si₃N₄'s was at 100 K.", "at_300_k_w_per_m_k": 0.783, "along_x_y_and_z_at_300_k_w_per_m_k": [0.77, 0.797, 0.783], "by_temperature_w_per_m_k": {"100 K": 0.39, "150 K": 0.534, "200 K": 0.645, "250 K": 0.726, "300 K": 0.783, "400 K": 0.853, "500 K": 0.892, "600 K": 0.915}}, "dielectric_response": {"method": "Perturbation theory in r²SCAN+rVV10 by our DFT code, on a shifted 2×2×2 mesh, with the ions' part from the harmonic modes at Γ. One soft mode can dominate that part in a cell.", "known_error": "These weren't themselves checked against measurements. In 356 oxide cells both constants were a median 2% above those of a method in VASP, whose static constant erred by about 25% against measured oxides. That one was 1.6 to 1.8 times too high for five of nine films with much La or Zr, and only 0.4 to 0.6 of the four highest measured constants, those of Nb₂O₅, SrTa₂O₆, LaLuO₃ and a bismuth borate.", "electronic_dielectric_constant": 4.25, "static_dielectric_constant": 19.7, "mean_born_charges_e": {"Hf": 4.82, "Lu": 3.8, "O": -2.45}}, "notes_on_the_results": {"remarks": ["1 of the 6 melts showed Bragg peaks at first, and ended amorphous only when cooled again, faster."]}, "run_times": ["r²SCAN+rVV10 relaxation, perturbation theory with a field and Allen–Feldman sums in our DFT code (104 atoms): 930 s on 16 vCPUs (AMD EPYC)."]}